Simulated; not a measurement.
{"what": "The least recoil energy that knocks Br off a surface, as in sputtering and in the ion step of plasma atomic layer etching", "surface": "bare Mo(110), then modified (added Br: 12 in the cell, or 14.3 per nm²)", "kick": "It's given to the Br atom, along the outward normal.", "series": "Other records change the material, its ending, the modifier, its coverage, the kicked atoms or the angle.", "method": "Born–Oppenheimer molecular dynamics in plane-wave PAW DFT, with r²SCAN in VASP, a cutoff of 400 eV and no dipole correction. It has a shifted 2×2 mesh, Gaussian smearing of 0.2 eV, whose free energy it follows, and the PAW files Br and Mo.", "search": "The kicked atoms are given one common velocity, and the rest start still, at 0 K. Velocity Verlet moves them on VASP's forces, with no thermostat and a time step that keeps each move under about 0.1 Å. As bonds stretch, the electrons are solved again from spin-polarised starts, and a lower state is taken. A trial near the threshold then goes back to about where that state became the lower. The energy that it still gains is added to the outward motion of the kicked atoms and their ligands. A trial ends once the leading atom has turned back, or has come clear, with whatever it carries, by 2.5 Å more than the covalent radii's sum and at least 4 Å, or by 0.8 Å less once it's over the whole slab and pulled by under 0.2 eV/Å. One that does neither in 1.6 ps or 700 steps, or that nears the slab's next image, counts as not leaving. One that is clear counts as leaving if it has energy to spare. That is its kinetic energy along the normal, less the binding that remains and the numerical drift of the total energy, of which a hot molecule, or one with atoms that weren't kicked, is charged only its rise's share. The binding comes from the slab and the fragment calculated apart, each neutral and as it stands. Kicks are tried until one that takes it off and one that doesn't lie within 6%. That assumes that a stronger kick never does less, which can fail where the atom runs into others or can take them with it.", "limits": "This is one site and one direction, and counts only the first flight. What leaves is taken to be neutral, and the electrons stay in their lowest state that was found. Their total spin is free to change, which a real flight may be too quick for, and would then cost more. There are no vibrations, which would spread the threshold, and no spin–orbit coupling, which would lower it for a heavy open-shell atom. It isn't the ion energy at which sputtering begins, since an ion passes on only part of its energy, and that has to be turned outwards.", "check_against_measurements": "Three thresholds in r²SCAN were checked against electron-beam damage. A threshold's largest part is the energy to free an atom, which was checked by 24 elements' cohesive energies, without zero-point or spin–orbit terms. In r²SCAN those are a mean of 0.36 eV (6%) off, and the differences between elements 0.51 eV (25%), of which 94% have the right sign. The three thresholds meet the marks that were set beforehand, but those differences miss theirs, of 20%, so a comparison between elemental solids is rough. Its bonds to other elements weren't checked.", "slab": "Mo₆₀Br₁₂, over 84 Å². The slab was cut from the bulk crystal, with 5 atomic layers. The lowest 2 are held at the bulk's places. The modified layer is the lowest, in r²SCAN+rVV10 in our DFT code, of those that learned potentials proposed after 19,820 trial structures. A plasma leaves a layer that is less ordered, and often thicker. Its lattice is r²SCAN+rVV10's, from our DFT code. Its free atoms were relaxed in r²SCAN in VASP, to a largest force of 0.03 eV/Å.", "threshold_in_r²SCAN": {"no_threshold": "The search was stopped unfinished, for want of computing time. A kick of 2.246 eV took the Br off, as Br₅Mo. The threshold may be much lower."}, "the_kicked_atoms": {"about": "In r²SCAN, before the kick. Bonds are judged by distance, up to 1.25 times the covalent radii's sum, but none is counted between a compound's cations, and only one for an H on a non-metal. Bader's charges scatter by about 0.1 e between like atoms.", "kicked_mass_Da": 79.9, "depth_of_the_Br_under_the_highest_atom_Å": 2.83, "bonds_to_the_rest_Å": {"Br–Mo": [2.6], "Br–Br": [2.98, 2.98]}, "in_the_way": "Going straight, a kicked Br would pass 2.91 Å from Br 69. They're 4.06 Å apart at rest, and their covalent radii sum to 2.40. That atom is carried off too.", "Bader_charges_e": {"the_kicked_Br": -0.48, "mean_of_the_atoms_that_hold_it": {"Br": -0.44, "Mo": 0.28}}, "the_slab's_moment_μB": 2.39}, "frozen_removal_energy": {"about": "The energy to take the kicked atoms far away with every atom frozen, theirs and the slab's, as single points on the r²SCAN structure. The slab and the free atoms are each neutral, and each the lowest that a few starting spins led to. The other methods start from r²SCAN's electronic states, and only rVV10 has long-range dispersion. Nothing relaxes, so it's more than a desorption energy.", "eV": {"r²SCAN": 2.38, "r²SCAN+rVV10": 2.7, "PBEsol": 2.79, "RPBE": 1.72}, "the_methods": "agree that it costs energy", "spread_eV": 1.07, "spread_%_of_r²SCAN's": 44.9, "moments_in_r²SCAN_μB": {"free Br": 1, "the slab that is left": 2.46}, "note": "The slab that is left has 2.3 μB in PBEsol and 2.3 μB in RPBE."}, "trials_in_r²SCAN": [{"kick_eV": 2.246, "outcome": "Br₅Mo leaves", "after_fs": 1180, "steps_calculated": 203, "highest_rise_Å": 8.59, "kinetic_energy_along_the_normal_eV": 0.51, "binding_that_remains_eV": 0.33, "spare_eV": 0.21, "drift_of_the_total_energy_%_of_the_kick": -2.7}, {"kick_eV": 2.37, "outcome": "Br₅Mo leaves", "after_fs": 1056, "steps_calculated": 183, "highest_rise_Å": 8.37, "kinetic_energy_along_the_normal_eV": 0.57, "binding_that_remains_eV": 0.37, "spare_eV": 0.24, "drift_of_the_total_energy_%_of_the_kick": -3.4}, {"kick_eV": 2.5, "outcome": "Br leaves", "after_fs": 493, "steps_calculated": 90, "highest_rise_Å": 6.56, "kinetic_energy_along_the_normal_eV": 0.27, "binding_that_remains_eV": 0.26, "spare_eV": 0.05, "drift_of_the_total_energy_%_of_the_kick": -1.4}, {"kick_eV": 3.639, "outcome": "Br leaves", "after_fs": 252, "steps_calculated": 64, "highest_rise_Å": 5.61, "kinetic_energy_along_the_normal_eV": 1.45, "binding_that_remains_eV": 0.27, "spare_eV": 1.23, "drift_of_the_total_energy_%_of_the_kick": -1.3}], "the_slowest_flight_that_left": {"about": "In r²SCAN, after the kick of 2.246 eV. The rise, the kinetic energy and the pull are along the normal, for the centre of mass of the kicked atoms with any ligands that hung on them, less any that have broken away. Their moment is that within the PAW spheres, which hold only part of it.", "columns": ["fs", "rise_Å", "kinetic_energy_eV", "the_cell's_potential_energy_eV", "pull_back_eV_per_Å", "moment_μB"], "rows": [[23.87, 0.54, 1.9, 0.33, 0.96, 0.01], [50.73, 1.07, 1.39, 0.76, 0.88, 0.05], [76.73, 1.52, 1.05, 0.99, 0.6, 0.13], [112.07, 2.04, 0.8, 1.18, 0.34, 0.24], [148.07, 2.52, 0.68, 1.35, 0.19, 0.33], [190.07, 3.04, 0.59, 1.48, 0.15, 0.38], [232.07, 3.52, 0.51, 1.51, 0.15, 0.39], [280.07, 4.03, 0.43, 1.59, 0.17, 0.42], [334.07, 4.55, 0.33, 1.7, 0.2, 0.43], [394.07, 5.04, 0.23, 1.71, 0.21, 0.44], [466.07, 5.51, 0.13, 1.83, 0.24, 0.46], [616.07, 6.0, 0.01, 1.68, 0.14, 0.39], [772.07, 6.52, 0.14, 1.59, 0.0, 0.36], [862.07, 7.03, 0.11, 1.57, 0.1, 0.39], [970.07, 7.53, 0.08, 1.41, 0.07, 0.4], [1078.07, 8.01, 0.1, 1.38, -0.1, 0.39], [1168.07, 8.51, 0.16, 1.35, -0.09, 0.4]], "hardest_pull_eV_per_Å": 0.98, "at_a_rise_of_Å": 0.72, "as_Br₅Mo_comes_clear": {"angle_from_the_normal_deg": 4, "kinetic_energy_of_its_sideways_motion_eV": 0.0, "kinetic_energy_of_its_rotation_and_vibration_eV": 0.13, "kinetic_energy_of_the_slab_eV": 0.19, "largest_move_of_an_atom_of_the_slab_Å": 0.81}}, "tests_of_the_method": {"The frozen removal energy in r²SCAN on a shifted 4×4 mesh": {"eV": 2.38, "difference_eV": 0.0, "difference_%": 0.0}}, "structure": {"about": "In Å, with atoms counted from 0.", "cell": [[10.428, 0.0, 0.0], [-3.792, 8.044, 0.0], [0.0, 0.0, 28.2]], "symbols": ["Mo", "Mo", "Mo", "Mo", "Mo", "Mo", "Mo", "Mo", "Mo", "Mo", "Mo", "Mo", "Mo", "Mo", "Mo", "Mo", "Mo", "Mo", "Mo", "Mo", "Mo", "Mo", "Mo", "Mo", "Mo", "Mo", "Mo", "Mo", "Mo", "Mo", "Mo", "Mo", "Mo", "Mo", "Mo", "Mo", "Mo", "Mo", "Mo", "Mo", "Mo", "Mo", "Mo", "Mo", "Mo", "Mo", "Mo", "Mo", "Mo", "Mo", "Mo", "Mo", "Mo", "Mo", "Mo", "Mo", "Mo", "Mo", "Mo", "Mo", "Br", "Br", "Br", "Br", "Br", "Br", "Br", "Br", "Br", "Br", "Br", "Br"], "positions": [[-0.474, 4.692, 2.0], [0.0, 7.373, 2.0], [1.422, 0.67, 2.0], [1.896, 3.352, 2.0], [2.37, 6.033, 2.0], [4.266, 2.011, 2.0], [4.74, 4.692, 2.0], [5.214, 7.373, 2.0], [6.636, 0.67, 2.0], [7.11, 3.352, 2.0], [-2.844, 6.033, 2.0], [-0.948, 2.011, 2.0], [0.948, 5.362, 4.223], [5.214, 0.0, 4.223], [2.844, 1.341, 4.223], [3.318, 4.022, 4.223], [3.792, 6.703, 4.223], [5.688, 2.681, 4.223], [6.162, 5.362, 4.223], [0.0, 0.0, 4.223], [8.058, 1.341, 4.223], [-1.896, 4.022, 4.223], [-1.422, 6.703, 4.223], [0.474, 2.681, 4.223], [2.377, 6.019, 6.443], [6.623, 0.663, 6.466], [4.258, 2.025, 6.444], [4.747, 4.698, 6.423], [5.21, 7.377, 6.465], [7.112, 3.349, 6.464], [-2.827, 6.042, 6.469], [1.415, 0.68, 6.451], [-0.955, 2.01, 6.417], [-0.472, 4.684, 6.455], [-0.001, 7.373, 6.435], [1.895, 3.351, 6.461], [3.786, 6.688, 8.663], [8.083, 1.356, 8.703], [5.672, 2.683, 8.656], [6.156, 5.356, 8.682], [-0.011, 0.006, 8.644], [-1.898, 4.013, 8.65], [-1.439, 6.703, 8.698], [2.85, 1.328, 8.658], [0.492, 2.686, 8.712], [0.935, 5.375, 8.66], [5.25, 0.015, 8.645], [3.314, 4.026, 8.698], [5.203, 7.338, 10.827], [-0.893, 2.041, 10.846], [7.07, 3.361, 10.848], [-2.904, 6.011, 10.752], [1.394, 0.731, 10.909], [-0.428, 4.63, 10.884], [-6.783, 9.088, 15.077], [4.196, 1.959, 10.783], [1.919, 3.361, 10.871], [2.27, 6.024, 10.798], [6.741, 0.726, 10.81], [4.726, 4.661, 10.875], [-8.94, 8.063, 15.754], [-3.479, 7.416, 12.838], [4.686, 4.664, 13.48], [-5.353, 7.562, 16.307], [-4.683, 10.082, 13.801], [1.213, 4.789, 12.973], [0.25, 7.496, 11.762], [-8.133, 10.13, 12.925], [8.253, 4.66, 12.818], [-7.066, 11.159, 16.306], [-6.842, 7.373, 12.904], [2.576, 1.911, 12.972]], "held_atoms": [0, 1, 2, 3, 4, 5, 6, 7, 8, 9, 10, 11, 12, 13, 14, 15, 16, 17, 18, 19, 20, 21, 22, 23], "kicked_atoms": [62], "direction_of_the_kick": [0, 0, 1], "moves_of_over_0.2_Å_by_the_end_of_the_trial_at_2.246_eV": {"Mo 52": [-0.31, -0.02, 0.12], "Mo 53": [0.24, 0.2, -0.07], "Mo 54": [-0.34, 0.06, 2.74], "Br 60": [0.06, 0.06, 0.82], "Br 61": [0.1, -0.22, 0.24], "Br 62": [2.62, -2.15, 8.59], "Br 63": [-1.2, 0.41, 3.47], "Br 64": [-0.47, -0.86, 2.64], "Br 65": [0.11, -0.08, 0.16], "Br 66": [-0.07, -0.17, 0.15], "Br 67": [-0.2, 0.03, 0.12], "Br 68": [0.37, -0.72, -0.1], "Br 69": [-0.6, 0.18, 2.25], "Br 70": [0.06, -0.18, 0.07]}}, "run_times": ["r²SCAN relaxation in VASP (72 atoms): 2,598 s on 32 vCPUs (AMD EPYC).", "single point in VASP (r²SCAN), 8 runs (66 to 72 atoms): 422 to 6,334 s each on 32 vCPUs (AMD EPYC, Intel Xeon).", "single points of a free atom or molecule in VASP, in several spin states (r²SCAN), 3 runs (1 to 6 atoms): 54 to 675 s each on 16 vCPUs (AMD EPYC, Intel Xeon).", "a leg of a r²SCAN trajectory in VASP, 19 runs (72 atoms): 2,600 to 25,840 s each on 32 vCPUs (AMD EPYC, Intel Xeon).", "single points in VASP (r²SCAN, r²SCAN+rVV10, PBEsol, RPBE), 2 runs (71 to 72 atoms): 1,476 to 3,332 s each on 32 vCPUs (AMD EPYC, Intel Xeon).", "single points of a free atom or molecule in VASP, in several spin states (r²SCAN, r²SCAN+rVV10, PBEsol, RPBE) (1 atoms): 83 s on 16 vCPUs (AMD EPYC).", "r²SCAN single point in VASP, with Bader's charges by critic2 (72 atoms): 801 s on 32 vCPUs (Intel Xeon)."]}